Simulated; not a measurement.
{"formula": "Cs2TlBi2", "space_group": "C2/c", "property": "electric field gradients and quadrupole couplings", "method": {"name": "r²SCAN+rVV10", "program": "dft", "known_error": "In our tests on 74 crystals, 83 quadrupole couplings of various elements lay typically 10% from the measured ones, and within 25% four times in five, though small ones can be far off."}, "notes": ["The gradients are for atoms at rest. Vzz is the tensor's principal value of largest size. A coupling is the size of eQVzz/h, for the isotope's tabulated quadrupole moment Q (Stone, IAEA, INDC(NDS)-0833, 2021, and for Bi arXiv:2503.19488). The gradients are calculated with harder PAW data than usual, which can change the gradients at elements other than Bi by about a tenth.", "Spin–orbit coupling is left out, which can move the gradients at and beside Tl and Bi. In our tests it moved some heavy elements' by next to nothing, and Bi's in Bi₂Se₃ by over half."], "caution": "Some of these results are doubtful; see the notes after them.", "structure": {"cell": {"a": 12.366, "b": 7.837, "c": 9.386, "beta": 99.98}, "sites": [["Cs", "8f", 0.1516, 0.1374, 0.1306], ["Tl", "4e", 0, 0.551, 0.25], ["Bi", "8f", 0.1349, 0.3442, 0.509]], "relaxed_in": "r²SCAN+rVV10", "starting_structure": "a calculated one from the Alexandria database"}, "values": {"sites": {"Cs": {"Vzz_1e21_V_per_m2": 8.68, "asymmetry": 0.85, "isotope": "133Cs", "quadrupole_coupling_size_MHz": 0.72, "highest_NQR_line_MHz": 0.142}, "Tl": {"Vzz_1e21_V_per_m2": -18.6, "asymmetry": 0.63}, "Bi": {"Vzz_1e21_V_per_m2": -99.4, "asymmetry": 0.44, "Vzz_axis": "at 84° to its shortest bond (to Tl)", "isotope": "209Bi", "quadrupole_coupling_size_MHz": 1014, "highest_NQR_line_MHz": 166}}}, "ground_state": {"method": "r²SCAN+rVV10", "program": "dft", "energy_above_hull_meV_per_atom": 51, "magnetic_order": "none"}, "notes_on_the_results": {"notes": ["By Löwdin's projections, Bi's p orbital along the axis of Vzz holds 1.43 electrons, and the two across it 0.98 each on average. These counts move charge from anions to cations, so they compare only between sites with like neighbours, and to about 0.03 electron. In our tests such counts followed large changes of a gradient, but not always those of about 10%.", "At Cs and Tl, a coarser mesh of k-points may change the gradient by up to a quarter, or by 0.04 × 10²¹ V/m² where it is small.", "Where the asymmetry is near 1, Vzz's sign and axis say little."]}, "run_times": {"this_property": ["r²SCAN+rVV10 single point with electric field gradients, 2 runs (10 atoms, 800 eV cutoff): 2.5 min (480 k-points) and 2.6 min (972 k-points) on 16 vCPUs (Intel Xeon).", "r²SCAN+rVV10 single point (10 atoms, 192 k-points): 22 s on 16 vCPUs (Intel Xeon).", "Together these used 87 vCPU-minutes."]}}